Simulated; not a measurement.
{"formula": "C2H12F6N2Si", "space_group": "Pnnm", "property": "spin–orbit splittings at the band edges", "method": {"name": "r²SCAN with spin–orbit coupling", "program": "dft", "known_error": "In our tests on 11 semiconductors with no atom heavier than tellurium, r²SCAN's split-off energies were typically 5% under the measured ones (in Carrier and Wei, arXiv:cond-mat/0403409), while its gaps are usually too narrow, and its spin splittings have had only one test against measurement (Sakano et al., arXiv:1205.3005)."}, "notes": ["The bands, and so the gap, were made self-consistent with spin–orbit coupling, with no atom moved.", "The crystal has an inversion, which with time reversal keeps every level twofold, so no band's spins are split.", "Coordinates of k are in the reciprocal axes of the conventional cell.", "The remaining notes are on the crystal's structure and ground state.", "In a crystal of molecules, the gap in r²SCAN+rVV10 was typically 35 to 45% narrower than by G₀W₀ in our tests."], "structure": {"cell": {"a": 7.005, "b": 9.361, "c": 6.04}, "sites": [["N", "4g", 0.3409, 0.2971, 0], ["H", "4g", 0.2159, 0.2398, 0], ["H", "4g", 0.3618, 0.7321, 0], ["H", "8h", 0.0054, 0.3645, 0.3532], ["H", "8h", 0.1595, 0.8635, 0.3642], ["Si", "2a", 0, 0, 0], ["C", "4g", 0.4896, 0.7978, 0], ["F", "4g", 0.0354, 0.8206, 0], ["F", "8h", 0.1689, 0.0203, 0.1985]], "relaxed_in": "r²SCAN+rVV10", "starting_structure": "a calculated one from the Materials Project"}, "values": {"r²SCAN_gap_without_the_coupling_eV": 7.95, "r²SCAN_gap_with_the_coupling_eV": 7.95, "valence_top_at": "zone-boundary point k = (0.5, 0.5, 0)", "conduction_bottom_at": "Γ", "valence_spin_splitting_meV": 0, "valence_spin_splitting_coefficient_α_eV_Å": 0, "conduction_spin_splitting_meV": 0, "conduction_spin_splitting_coefficient_α_eV_Å": 0}, "ground_state": {"method": "r²SCAN+rVV10", "program": "dft", "energy_above_hull_meV_per_atom": 49, "magnetic_order": "none"}, "notes_on_the_results": {"notes": ["Without the coupling, neither edge is a threefold level that lies clear of the other bands, so no split-off energy is given."]}, "run_times": {"this_property": ["r²SCAN single point (46 atoms, 24 k-points): 13 s on 4 vCPUs (AMD EPYC).", "r²SCAN single point (46 atoms, 96 k-points): 10 s on 16 vCPUs (AMD EPYC).", "r²SCAN single point with band energies, 2 runs (46 atoms, 24 k-points): 8 s (bands at 26 k-points) and 12 s (bands at 53 k-points) on 16 vCPUs (AMD EPYC).", "r²SCAN+SOC single point with band energies (46 atoms, 24 k-points, with a search for the band edges over many further k-points): 17 s on 16 vCPUs (AMD EPYC).", "Together these used 13 vCPU-minutes."]}}